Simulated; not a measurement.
{"formula": "BiGeF7", "space_group": "P2_1", "property": "dielectric response", "method": {"name": "r²SCAN perturbation theory, at 0 K", "program": "dft", "known_error": "In our tests of r²SCAN on salts of Pb or Bi, without spin–orbit coupling, the static permittivity was typically 17% from the measured one and up to 68% (12 crystals), and no electronic permittivity under 10 was compared with a measurement."}, "notes": ["r²SCAN can greatly overstate the polar distortion of a salt of Pb or Bi, and the frequencies and the static permittivity may then be well off.", "The indices and the reflectance, at normal incidence, hold well below the gap and above the vibrations, and the polarisability is by Clausius and Mossotti's relation. A single permittivity is a mean over directions, and the single index and the reflectance follow from the mean electronic permittivity. The principal indices are listed lowest first, and the birefringence is their spread.", "Tensors have x along a and y in the plane of a and b, and a Born tensor is that of the atom at its site's listed position, with a row for each direction of the field. An element's sites are numbered in the structure's order.", "The listed frequencies are harmonic, at Γ and transverse, with each degenerate set given once. Stability away from Γ wasn't calculated.", "The static permittivity is for a cell that keeps its shape, so it leaves out any part from a piezoelectric strain.", "The remaining notes are on the crystal's structure and ground state.", "Without spin–orbit coupling, the gap in r²SCAN of a compound of Pb, Bi or Po can be far wider than the real one, as it is in PbTe and Bi₂Te₃.", "With spin–orbit coupling a gap in r²SCAN is usually too narrow, so it needn't be nearer the real one than the gap without."], "structure": {"cell": {"a": 5.972, "b": 5.356, "c": 8.046, "beta": 100.42}, "sites": [["Bi", "2a", 0.1673, 0, 0.1833], ["Ge", "2a", 0.3004, 0.0203, 0.7191], ["F", "2a", 0.0474, 0.8403, 0.7177], ["F", "2a", 0.0884, 0.6513, 0.0335], ["F", "2a", 0.1323, 0.3064, 0.7168], ["F", "2a", 0.2492, 0.0163, 0.4943], ["F", "2a", 0.357, 0.039, 0.9489], ["F", "2a", 0.4523, 0.7126, 0.2842], ["F", "2a", 0.4762, 0.7482, 0.732]], "relaxed_in": "r²SCAN", "starting_structure": "a guess, made by putting other elements into another crystal's structure, and relaxing or resizing it with learned potentials"}, "values": {"static_permittivity": 11.2, "electronic_permittivity": 2.54, "ionic_permittivity": 8.68, "refractive_index": 1.59, "principal_refractive_indices": [1.587, 1.59, 1.603], "birefringence": 0.016, "reflectance_below_the_gap": 0.052, "electronic_polarisability_Å3_per_formula_unit": 10.2, "static_permittivity_tensor": [[11.4, 0, 0.6], [0, 11.0, 0], [0.6, 0, 11.3]], "electronic_permittivity_tensor": [[2.54, 0, 0.02], [0, 2.52, 0], [0.02, 0, 2.56]], "born_charges_e": [{"site": "Bi", "mean": 4.55, "tensor": [[4.51, -0.15, 0.22], [-0.21, 4.41, -0.07], [0.11, 0.26, 4.72]]}, {"site": "Ge", "mean": 4.21, "tensor": [[4.3, -0.35, -0.28], [0.28, 4.17, -0.04], [0, 0.12, 4.18]]}, {"site": "F1", "mean": -1.18, "tensor": [[-1.42, -0.64, 0.16], [-0.82, -1.38, 0.14], [0.28, 0.23, -0.75]]}, {"site": "F2", "mean": -1.37, "tensor": [[-0.86, -0.5, -0.58], [-0.5, -1.68, -1.02], [-0.53, -0.91, -1.58]]}, {"site": "F3", "mean": -1.23, "tensor": [[-1.56, 0.85, 0.27], [0.76, -1.41, -0.15], [0.32, -0.23, -0.73]]}, {"site": "F4", "mean": -1.31, "tensor": [[-0.68, 0.04, -0.06], [-0.05, -0.65, -0.02], [0, -0.06, -2.59]]}, {"site": "F5", "mean": -1.14, "tensor": [[-0.98, 0, 0.66], [-0.06, -0.65, 0.07], [0.39, 0, -1.78]]}, {"site": "F6", "mean": -1.32, "tensor": [[-1.81, 0.91, -0.22], [0.92, -1.4, 0.18], [-0.33, 0.28, -0.75]]}, {"site": "F7", "mean": -1.21, "tensor": [[-1.51, 0.8, -0.17], [0.75, -1.4, 0.19], [-0.23, 0.19, -0.72]]}], "infrared_active_frequencies_cm-1": [66, 68, 68, 76, 86, 87, 98, 105, 117, 123, 125, 126, 137, 139, 143, 184, 193, 196, 200, 209, 211, 223, 228, 237, 265, 291, 304, 306, 307, 317, 322, 327, 331, 331, 344, 345, 348, 358, 369, 432, 459, 467, 538, 551, 554, 572, 573, 575, 594, 644, 655], "permittivity_that_each_adds": [0.07, 0.0, 0.01, 0.04, 0.03, 0.42, 1.22, 1.49, 0.0, 0.68, 0.07, 0.53, 1.5, 0.01, 0.2, 0.01, 0.03, 0.0, 0.23, 0.09, 0.18, 0.0, 0.04, 0.04, 0.02, 0.03, 0.02, 0.02, 0.02, 0.18, 0.02, 0.07, 0.24, 0.03, 0.08, 0.12, 0.01, 0.14, 0.01, 0.01, 0.02, 0.0, 0.17, 0.05, 0.19, 0.19, 0.04, 0.0, 0.1, 0.01, 0.0], "other_optical_frequencies_cm-1": [], "highest_polar_longitudinal_frequency_cm-1": 675}, "ground_state": {"method": "r²SCAN", "program": "dft", "energy_above_hull_meV_per_atom": 0, "magnetic_order": "none"}, "notes_on_the_results": {"notes": ["Of the 8.68 that the ions add to the mean permittivity, 1.50 comes from the vibration at 137 cm⁻¹ (kinetic energy 55% F and 35% Bi), 1.49 from that at 105 cm⁻¹ (49% Bi, 40% F and 12% Ge) and 1.22 from that at 98 cm⁻¹ (53% F and 37% Bi). The lowest vibration that adds 0.1 or more is at 87 cm⁻¹ (90% F), and adds 0.42. The polar vibrations' mean frequency, weighted by what each adds and taken over inverse squares, is 128 cm⁻¹.", "The lowest optical vibration's kinetic energy is 69% Bi, 18% F and 14% Ge, and the highest one's 99% F."]}, "run_times": {"this_property": ["r²SCAN DFPT Γ-point phonons, permittivity and Born charges with their ground state (18 atoms, 36 k-points, further k-points of its own for the field's response): 53 s on 16 vCPUs (AMD EPYC)."]}}